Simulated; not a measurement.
{"formula": "CdZn4Se5", "space_group": "R3m", "property": "point defect", "of": {"defect": "F on Se's site", "site": ["Se", "3a", 0, 0, 0.6445]}, "method": {"name": "r²SCAN supercell at one k-point, searched from several starting structures in PBEsol, corrected for its size, and set against HSE06's band edges", "program": "VASP 6.6.1, with our DFT code for the band edges and the permittivity, and pydefect 0.10.1 for the correction"}, "notes": ["Only the nearest neighbours are listed, so longer bonds may be left out.", "The remaining notes are on the crystal's structure and ground state.", "The gap in r²SCAN is typically 20 to 30% too narrow, by our tests."], "caution": "Some of these results are doubtful; see the notes after them.", "values": {"host_band_gap_eV": 1.91, "stable_charges": [1, -1], "further_charges_may_be_stable": true, "transition_levels": [{"charges": "+1/-1", "above_valence_band_eV": 1.14, "below_conduction_band_eV": 0.77}], "formation_energy_with_fermi_level_at_valence_band_top_eV": {"+1": -0.48, "-1": 1.79}, "formation_energy_with_fermi_level_in_mid_gap_eV": 0.47, "growth_for_these_energies": {"favours_the_defect": "most", "chemical_potentials_from_elements_at_0_K_eV": {"F": -3.8, "Se": -1.53}, "in_equilibrium_with": ["the phases into which the crystal would decompose, in its place", "elemental Cd", "solid CdSe from the Materials Project", "solid ZnSe from the Materials Project", "solid ZnF₂ from the Materials Project"]}}, "structure": {"cell": {"a": 4.061, "c": 50.14}, "sites": [["Cd", "3a", 0, 0, 0], ["Zn", "3a", 0, 0, 0.1979], ["Zn", "3a", 0, 0, 0.4018], ["Zn", "3a", 0, 0, 0.5958], ["Zn", "3a", 0, 0, 0.7998], ["Se", "3a", 0, 0, 0.0526], ["Se", "3a", 0, 0, 0.2468], ["Se", "3a", 0, 0, 0.4507], ["Se", "3a", 0, 0, 0.6445], ["Se", "3a", 0, 0, 0.8487]], "relaxed_in": "r²SCAN", "starting_structure": "a calculated one from the Alexandria database"}, "ground_state": {"method": "r²SCAN", "program": "our DFT code", "energy_above_hull_meV_per_atom": 17, "magnetic_order": "none"}, "notes_on_the_results": {"notes": ["Charges from +1 to −3 were calculated, in a supercell of 70 atoms whose images lie 10.7 Å apart. There, at one mean-value k-point, away from Γ, VASP relaxed 20 defect structures with PBEsol, and then, with r²SCAN, the best at each charge that the defect held. A relaxation stops, often at its first step in the second functional, once it is predicted to gain under 4 meV more in the first or 8 meV in the second, and that gain is counted. One that runs out of steps may have up to 50 meV left. The size correction (after Kumagai and Oba) uses a static permittivity of 9.6 to 9.8 by axis. Of three sites it is on the one that is lowest at a charge of +1, by 0.39 and 0.90 eV in PBEsol. Its other charges were started only there, and on another site its levels may differ. Of the five sites that Se has, only three were calculated.", "Aligned by the mean electrostatic potential, HSE06's valence-band top lies 0.30 eV below r²SCAN's, and its conduction-band bottom 0.21 eV above r²SCAN's, whose gap is 1.39 eV with the supercell's settings. Unless it is said below, a deep level stays put while those edges move, so its depth changes by that edge's shift.", "The level (+1/−1) is where those two charges cross, but the charge 0 may be stable between them, since the search for a trapped electron found only one that has at most a quarter of its orbital on any one atom, and whose depth this method can't give. The charge of −1 may not be stable at all, since the state at a charge of 0 may lie lower.", "At a charge of +1, it has 1 Zn at 2.42 Å and 3 Cd at 2.45 Å, where Se had 1 Zn at 2.44 Å and 3 Cd at 2.59 Å. At a charge of −1, it has 1 Zn at 1.90 Å and 3 Cd at 2.56 to 2.60 Å, where Se had 1 Zn at 2.44 Å and 3 Cd at 2.59 Å, and lies 0.9 Å off the site.", "These energies put the crystal 17 meV per atom above its competing phases of other formulas, which is within the functional's error, so it is taken as level with them, which narrows the chemical potentials' range or fixes them.", "These further numbers aren't settled. A state at a charge of 0 isn't counted, since a carrier might trap itself more deeply. If it is counted, then by r²SCAN's own states, at +1, 0, −1 and −2, the metastable (+1/0) lies 0.61 eV below the conduction-band bottom. At a charge of 0 the search for a trapped electron found one that is bound by 0.65 eV, but only 12% of it lies on its leading atom. The distortion that traps the electron costs 0.80 eV, so that its light would peak at 0.46 eV.", "With the Fermi level at the valence-band top, the formation energy is 5.06 eV at a charge of −2. By these runs that charge is never stable, and in a larger cell the defect may not keep it.", "F₂ is taken as no richer than at 1000 K and 1 bar, and all else is at 0 K. With the Fermi level less than 0.48 eV above the valence-band top, or less than 0.11 eV below the conduction-band bottom, its energy is below zero, so it would form until it had pushed the Fermi level back.", "The remaining notes are on the crystal's structure and ground state.", "Another structure of this formula, one from the Materials Project in space group I-4m2, lies 8 meV per atom below the crystal."], "on_the_method": {"known_error": "Twenty donors' levels were 0.15 eV from measured ones on average, but the seven deeper than 0.1 eV were 0.4 off and the worst 1.4; formation energies were 0.5 eV off for Schottky and Frenkel pairs, nearly all in halides, and a like calculation of neutral oxygen vacancies was 0.8 eV off."}}, "run_times": {"this_property": ["Our DFT code, r²SCAN single point (10 atoms, 49 k-points): 9 s on 4 vCPUs (AMD EPYC).", "Our DFT code, HSE06 single point (10 atoms, 100 k-points): 84 s on 16 vCPUs (AMD EPYC).", "Our DFT code, r²SCAN single point with band energies (10 atoms, 100 k-points, bands at 4 k-points): 11 s on 4 vCPUs (AMD EPYC).", "Our DFT code, r²SCAN DFPT Γ-point phonons, permittivity and Born charges with their ground state (10 atoms, 121 k-points, further k-points of its own for the field's response): 79 s on 16 vCPUs (AMD EPYC).", "pydefect, finite-size charge corrections, 23 runs: 2 to 4 s each on 4 vCPUs, summing to 60 s.", "Its runs, timed or not, include those on the perfect crystal, and any on an element, but not those behind its hull of competing phases."]}}